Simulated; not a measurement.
{"formula": "Cs2NbCl4F2", "space_group": "C2/m", "property": "refractive index and optical absorption", "method": {"name": "r²SCAN+rVV10 by independent particles, moved to HSE06's gap, without excitons, local fields, phonons or spin–orbit coupling", "program": "dft", "known_error": "We have no test on magnets, and in our tests on 54 other crystals with direct gaps over 1.2 eV, it missed the refractive index measured below the gap by 3% on average."}, "notes": ["The onsets share the error of HSE06's gap. In our one test on a magnet of a 4d or 5d metal HSE06's gap was about 2 eV wider than the measured one, and in 44 magnetic insulators of 3d metals it missed by 0.7 eV on average.", "The remaining notes are on the crystal's structure and ground state.", "Without a U, the gap in r²SCAN+rVV10 of a compound with moments on an open d shell can be several times too narrow.", "r²SCAN+rVV10 can choose the wrong magnetic order, or give one to a crystal that really has none."], "caution": "Some of these results are doubtful; see the notes after them.", "values": {"refractive_index_at_long_wavelengths": 1.68, "electronic_permittivity": 2.83, "refractive_index_at_589_nm": 1.71, "refractive_index_at_589_nm_by_polarisation": {"at 6° from a": 1.65, "along b": 1.74, "nearly perpendicular to the ab plane": 1.74}, "birefringence_at_long_wavelengths": 0.074, "birefringence_at_589_nm": 0.088, "abbe_number": null, "onset_of_direct_absorption_at_1_per_μm_eV": 3.18, "onset_above_band_gap_eV": 0.63, "onset_of_direct_absorption_at_10_per_μm_eV": 3.24, "direct_absorption_at_589_nm_per_μm": 0, "efficiency_of_an_ideal_solar_cell_0.5_μm_thick_by_direct_absorption_percent": 1.2}, "structure": {"cell": {"a": 9.601, "b": 10.309, "c": 7.083, "beta": 133.18}, "sites": [["Cs", "4g", 0, 0.2207, 0], ["Nb", "2c", 0, 0, 0.5], ["Cl", "4h", 0, 0.2387, 0.5], ["Cl", "4i", 0.2763, 0, 0.9703], ["F", "4i", 0.1618, 0, 0.4327]], "relaxed_in": "r²SCAN+rVV10", "starting_structure": "a calculated one, made by putting other elements into a structure from the Materials Project or the Crystallography Open Database and relaxing it with the learned potential PET-OMat"}, "ground_state": {"method": "r²SCAN+rVV10", "program": "dft", "energy_above_hull_meV_per_atom": 0, "magnetic_order": "antiferromagnetic"}, "notes_on_the_results": {"notes": ["Every transition is moved up by 1.28 eV, which makes the least direct gap 2.56 eV, as in HSE06. That is also its band gap.", "The transition across r²SCAN+rVV10's least direct gap is forbidden or nearly so: its Kane energy 2|p|²/m is under 0.01 eV. No transition at that point up to 3.0 eV higher has a mean Kane energy of 1 eV.", "Direct absorption that is under 1 per μm, but can still matter in a thick piece, begins at the least direct gap of 2.56 eV.", "Some polarisation reaches 1 per μm at 3.18 eV, but from 3.30 to 5.34 eV none does, and only at 5.59 eV do they all. The first polarisation lies nearly perpendicular to the ab plane and the last at 21° from a, 65° apart. In between, the strongest absorption falls back to 0.00 per μm, at 3.43 eV.", "Up to 10 eV, the mean ε₂, smoothed by 0.1 eV, has 5 peaks, of which the lowest in energy and the most prominent are 0.26 at 3.2 eV, 2.7 at 6.1 eV, 3.6 at 8.3 eV and 3.2 at 8.8 eV.", "The mean index rises by 0.0235 from 656 to 486 nm, for an Abbe number of 30.2, which doesn't count, since the crystal absorbs at or near those wavelengths.", "Sunlight (AM1.5G) offers 5.5 mA/cm² above the band gap of 2.56 eV, of which a film 500 nm thick on a mirror, with no reflection at its front, absorbs 0.6. With only the radiative loss of a perfect absorber with that gap, a film's efficiency would be 1.2%. That is as uncertain as the absorption near the edge.", "The shift exceeds the gap that it corrects, so the strength of the absorption near the edge is uncertain. Where that absorption is strong, the index is uncertain too, even at long wavelengths. In a magnet one shift for all transitions is crude, and those within an ion's own shell, which colour many such crystals, are missing.", "A weaker band lies below the main absorption, and the onset at 1 per μm may be either's."]}, "run_times": {"this_property": ["HSE06 single point with band energies (18 atoms, 16 k-points, bands at 3 k-points, spin-polarised): 69 s on 16 vCPUs (Intel Xeon).", "r²SCAN+rVV10 single point with independent-particle optics (18 atoms, 72 k-points, 36-point k-mesh for the optics, 174 bands, k·p interpolation between the k-points, spin-polarised): 93 s on 16 vCPUs (Intel Xeon).", "r²SCAN+rVV10 single point with independent-particle optics (18 atoms, 72 k-points, 1 k-point for the optics, 39 empty bands, spin-polarised): 42 s on 16 vCPUs (Intel Xeon).", "Together these used 54 vCPU-minutes."]}}